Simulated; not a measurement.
{"formula": "Cd2Sn2Sb3As", "space_group": "C2", "property": "electric field gradients and quadrupole couplings", "method": {"name": "r²SCAN+rVV10", "program": "dft", "known_error": "In our tests on 74 crystals, 83 quadrupole couplings of various elements lay typically 10% from the measured ones, and within 25% four times in five, though small ones can be far off."}, "notes": ["The gradients are for atoms at rest. Vzz is the tensor's principal value of largest size. A coupling is the size of eQVzz/h, for the isotope's tabulated quadrupole moment Q (Stone, IAEA, INDC(NDS)-0833, 2021). A site's number counts its element's sites in the structure's order.", "Spin–orbit coupling is left out, which can move the gradients at and beside Sn and Sb. In our tests it moved some heavy elements' by next to nothing, and Bi's in Bi₂Se₃ by over half."], "caution": "Some of these results are doubtful; see the notes after them.", "structure": {"cell": {"a": 14.137, "b": 6.446, "c": 6.414, "beta": 116.46}, "sites": [["Cd", "4c", 0.1187, 0, 0.8555], ["Sn", "4c", 0.1218, 0.5239, 0.3821], ["Sb", "2a", 0, 0.2653, 0], ["Sb", "4c", 0.2497, 0.2648, 0.7545], ["As", "2b", 0, 0.7585, 0.5]], "relaxed_in": "r²SCAN+rVV10", "starting_structure": "a calculated one from the Open Quantum Materials Database"}, "values": {"sites": {"Cd": {"Vzz_1e21_V_per_m2": 2.07, "asymmetry": 0.94}, "Sn": {"Vzz_1e21_V_per_m2": -1.62, "asymmetry": 0.82}, "Sb1": {"Vzz_1e21_V_per_m2": -24.9, "asymmetry": 0.64, "isotope": "121Sb", "quadrupole_coupling_size_MHz": 327, "highest_NQR_line_MHz": 91.8}, "Sb2": {"Vzz_1e21_V_per_m2": -24.7, "asymmetry": 0.7, "isotope": "121Sb", "quadrupole_coupling_size_MHz": 324, "highest_NQR_line_MHz": 90.1}, "As": {"Vzz_1e21_V_per_m2": -14.6, "asymmetry": 0.72, "Vzz_axis": "at 89° to its shortest bond (to Sn)", "isotope": "75As", "quadrupole_coupling_size_MHz": 110, "highest_NQR_line_MHz": 59.6}}}, "ground_state": {"method": "r²SCAN+rVV10", "program": "dft", "energy_above_hull_meV_per_atom": 9, "magnetic_order": "none"}, "notes_on_the_results": {"notes": ["By Löwdin's projections, As's p orbital along the axis of Vzz holds 1.57 electrons, and the two across it 1.21 each on average. These counts move charge from anions to cations, so they compare only between sites with like neighbours, and to about 0.03 electron. They can explain a change of tens of percent in a gradient, but no smaller one.", "At Cd, Sn, Sb1 and Sb2, a coarser mesh of k-points may change the gradient by up to a quarter, or by 0.04 × 10²¹ V/m² where it is small.", "Where the asymmetry is near 1, Vzz's sign and axis say little.", "The remaining notes are on the crystal's structure and ground state.", "The ground state's bands, in r²SCAN+rVV10, touch or overlap only slightly, and that functional can close a real gap."]}, "run_times": {"this_property": ["r²SCAN+rVV10 single point with electric field gradients, 2 runs (8 atoms): 32 s (720 k-points) and 89 s (1,620 k-points) on 16 vCPUs (AMD EPYC).", "r²SCAN+rVV10 single point (8 atoms, 320 k-points): 37 s on 16 vCPUs (AMD EPYC).", "Together these used 42 vCPU-minutes."]}}